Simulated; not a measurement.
{"formula": "VPd3", "space_group": "P6_3/mmc", "property": "plasma frequency and Fermi velocity", "method": {"name": "r²SCAN", "program": "The DFT code and BoltzTraP2 26.3.1", "known_error": "In our tests on 28 metals, its plasma frequencies missed the measured ones by 13% in the median and were mostly too high, most of all in the magnets Fe and FeSn, at 1.7 and 2.6 times the measured."}, "notes": ["BoltzTraP2 interpolated the bands from 363 irreducible k-points. The sums over the Fermi surface are at 300 K, without spin–orbit coupling. The plasma frequency is Drude's, unscreened. All electrons are taken to have one mean free path λ, which isn't calculated. Correlations that make electrons heavier are left out.", "These are the figures of the magnetic order that is given, and can change much with that order.", "The remaining notes are on the crystal's structure and ground state.", "r²SCAN can give a metal moments that are too large, or that the real one lacks, and can choose the wrong order."], "values": {"plasma_frequency_eV": 3.97, "rms_fermi_velocity_1e5_m_per_s": 3.51, "resistivity_times_mean_free_path_1e-16_ohm_m2": 12.5, "lowest_plasma_frequency_eV": 3.2, "highest_plasma_frequency_eV": 4.3, "resistivity_times_mean_free_path_along_best_axis_1e-16_ohm_m2": 11.1, "resistivity_times_mean_free_path_along_worst_axis_1e-16_ohm_m2": 16.9}, "structure": {"cell": {"a": 5.474, "c": 4.478}, "sites": [["V", "2c", "1/3", "2/3", 0.25], ["Pd", "6h", 0.8313, 0.6626, 0.25]], "relaxed_in": "r²SCAN", "starting_structure": "a calculated one from the Materials Project"}, "ground_state": {"method": "r²SCAN", "program": "dft", "energy_above_hull_meV_per_atom": 0, "magnetic_order": "antiferromagnetic"}, "notes_on_the_results": {"notes": ["The plasma frequency is 4.30 eV in the ab plane and 3.20 along c, with a root mean square of 3.97. On their own k-mesh, these sums have 0.71 states per eV and atom at the Fermi level.", "The resistivity times λ is 11.1 × 10⁻¹⁶ Ω m² in the ab plane and 16.9 along c, with a harmonic mean of 12.5."]}, "run_times": {"this_property": ["r²SCAN single point with band energies, 5 runs (8 atoms, 891 k-points, spin-polarised): from 16 s (bands at 72 k-points) to 33 s (bands at 320 k-points) on 16 vCPUs (AMD EPYC), summing to 2.1 min.", "BoltzTraP2, band interpolation and Boltzmann transport, 3 runs (8 atoms, 18 bands): from 7 s (72 irreducible k-points) to 11 s (363 irreducible k-points) on 4 vCPUs (AMD EPYC), summing to 27 s.", "Together these used 36 vCPU-minutes."]}}